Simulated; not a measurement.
{"formula": "Ba2Mg5Ag4", "space_group": "Fmmm", "property": "orbital make-up of the electronic states", "method": {"name": "r²SCAN, with Löwdin's projections of the states", "program": "our DFT code", "known_error": "In our tests on 61 crystals, our DFT code and VASP agreed within 0.05 eV on a centre and 1 point on a share nine times in ten, but another choice of orbitals often changes a share by 10 to 60% of itself, and typically moves a centre by 0.1 eV, or by 0.3 for an early metal's d and 0.7 for a metal's p."}, "notes": ["Our DFT code projects the states on free atoms' orbitals, made orthogonal by Löwdin's method, and our own script averages over energy, so counts and shares are approximate.", "A shell's centre is the mean energy of the middle 80% of its filled states, over all its element's atoms, and its marks are the means around their 10% and 90% points. Its count includes its share of the bonds, so a formally empty shell has one too.", "Energies are from the Fermi level, and states are counted down to −12 eV, or −17 for Ba 5p. A shell may have gaps between its marks, so its centre is a mean and needn't be a level. Weight in a distant band can pull a mark far out, and the centre too.", "Densities of states are of both spins, and are converged to about 5%, except beside narrow peaks and in dips. Those at the Fermi level are averaged over about 0.1 eV, so beside a steep edge they take in its tail.", "The empty d shell of Ba is projected on for the shares, and not for the counts.", "The d shell of Ba is wide enough to take in part of the neighbours' states, so its weight at the Fermi level can be too high.", "These states are calculated without spin–orbit coupling, which would split Ba 5p."], "caution": "Some of these results are doubtful; see the notes after them.", "values": {"filled_shells": {"Ba 5p": {"electrons_per_atom": 6.0, "centre_eV": -14.16, "lower_mark_eV": -14.2, "upper_mark_eV": -14.1}, "Ag 4d": {"electrons_per_atom": 9.9, "centre_eV": -5.15, "lower_mark_eV": -5.5, "upper_mark_eV": -4.7}}, "states_at_the_fermi_level_per_eV_per_atom": 0.43, "mean_states_per_eV_per_atom_in_ranges_from_the_fermi_level": {"−1.5 to 0 eV": 0.39, "−0.3 to 0 eV": 0.42, "0 to 0.3 eV": 0.58, "0 to 1.5 eV": 0.55}, "shares_at_the_fermi_level_percent": {"Ba 5d": 35, "Ag 4d": 2, "the rest": 64}, "states_at_the_fermi_level_per_eV_per_atom_of_its_element": {"Ba 5d": 0.81, "Ag 4d": 0.023}}, "structure": {"cell": {"a": 6.334, "b": 11.288, "c": 16.383}, "sites": [["Ba", "8i", 0, 0, 0.3544], ["Mg", "4a", 0, 0, 0], ["Mg", "8e", 0.25, 0.25, 0], ["Mg", "8f", 0.25, 0.25, 0.25], ["Ag", "16m", 0, 0.1441, 0.1325]], "relaxed_in": "r²SCAN", "starting_structure": "a calculated one from the Alexandria database"}, "ground_state": {"method": "r²SCAN", "program": "our DFT code", "energy_above_hull_meV_per_atom": 50, "magnetic_order": "none"}, "notes_on_the_results": {"notes": ["Within 1.5 eV of the Fermi level the density of states, per eV and atom and averaged over about 0.1 eV, is highest (0.66) at +0.25 eV. Within 1.5 eV of the Fermi level it is lowest (0.23) at −1.20 eV.", "The rest of the states lies in shells that aren't named, such as most elements' outer s, or in no orbital, as between the atoms. At the Fermi level it is so large that the named shells are a poor description. Most metals' empty p shells aren't projected on, so their neighbours' counts and shares take in part of that weight."]}, "run_times": {"this_property": ["Our DFT code, r²SCAN single point with density of states, 2 runs (11 atoms, 7×7×7 k-mesh, 13×13×13 k-mesh for the density of states): 47 to 67 s each on 16 vCPUs (AMD EPYC).", "Of these, the runs added for the analysis of the shells (methods run: r²SCAN) used 18 vCPU-minutes.", "Of these, the runs added for the analysis of the Fermi level (methods run: r²SCAN) used 13 vCPU-minutes.", "A calculation may also rest on runs that weren't added for it."]}}